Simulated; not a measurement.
{"formula": "YbPO4", "space_group": "I4_1/amd", "property": "magnetic ground state among collinear orders", "method": {"name": "r²SCAN", "program": "dft", "known_error": "On compounds of Ce, Yb and the actinides in our tests, it told rightly whether a magnet has a net moment or is an antiferromagnet in 29 of 41, and gave moments to 30 of 43 that have no magnetic order."}, "notes": ["The moments are spins alone, and a site's is that within a sphere whose radius is about 0.4 of its atom's shortest bond.", "r²SCAN binds trivalent Yb too weakly, by about 0.6 eV for each Yb atom beyond its usual error, and divalent YbCl₂ by 0.4, in our tests against measurement. It also puts Yb's filled 4f levels too high, which narrows the gap of a compound of divalent Yb or closes it.", "Beside the open 4f shell of trivalent Ce, Eu or Yb, the gap in r²SCAN usually opens at the 4f levels, and was 4 to 8 times too narrow in our tests on five oxides."], "caution": "Some of these results are doubtful; see the notes after them.", "structure": {"origin_choice": 2, "cell": {"a": 6.826, "c": 5.966}, "sites": [["Yb", "4a", 0, 0.75, 0.125], ["P", "4b", 0, 0.25, 0.375], ["O", "16h", 0, 0.0741, 0.2134]], "relaxed_in": "r²SCAN", "starting_structure": "a measured one from the Crystallography Open Database"}, "values": {"magnetic_order": "ferromagnetic", "kind_of_order_is_decided_in_this_method": false, "net_moment_μB_per_formula_unit": 1.0, "magnetisation_T": 0.17, "site_moments_μB": {"Yb": 0.97}, "list_of_orders_from_another_structure_or_filling": [{"order": "spins opposed in half of the Yb–Yb pairs at 3.73 Å, half at 5.68 Å and all at 5.98 Å", "energy_meV_per_magnetic_atom": -251}, {"order": "spins opposed in half of the Yb–Yb pairs at 3.73 Å, half at 5.68 Å and none at 5.98 Å", "energy_meV_per_magnetic_atom": -250}, {"order": "spins opposed in 3/4 of the Yb–Yb pairs at 3.73 Å, half at 5.68 Å and all at 5.98 Å", "energy_meV_per_magnetic_atom": -238}, {"order": "spins opposed in 1/4 of the Yb–Yb pairs at 3.73 Å, half at 5.68 Å and all at 5.98 Å", "energy_meV_per_magnetic_atom": -237}, {"order": "parallel spins", "energy_meV_per_magnetic_atom": 0}, {"order": "spins opposed in all of the Yb–Yb pairs at 3.73 Å, none at 5.68 Å and none at 5.98 Å", "energy_meV_per_magnetic_atom": 16.4}]}, "ground_state": {"method": "r²SCAN", "program": "dft", "energy_above_hull_meV_per_atom": 0}, "notes_on_the_results": {"notes": ["By their coarse meshes of k-points, the list's energies can be several meV off.", "The magnetic order is undecided, since the lowest states are too close to rank with confidence. One of them has opposed spins and no net moment, and the values are for another.", "This is the lowest state found from 12 collinear starts. The list's distances and energies, per Yb, are from rougher runs with fewer k-points, on the structure to which parallel spins first relaxed. With the two compared states relaxed and with the full k-points, the best other state (spins opposed in all of the pairs at 3.73 Å, none at 5.68 Å and none at 5.98 Å) lies 0.3 meV per Yb higher. The gap depends on the order: in r²SCAN and on the same k-points, another state, with opposed spins and no net moment, has a gap that is 0.07 eV wider. The list leaves out further states, from −95 up. In the list, the states at 0 and +16.4 are metals.", "Parallel spins gain 252 meV per Yb on leaving the crystal's symmetry, under which the electrons share a degenerate level's orbitals equally. That comes from filling some of those orbitals rather than others, together with the distortion, and mostly from the filling if the atoms hardly move.", "Spin–orbit coupling, which the search of orders leaves out, splits an f shell's levels by itself, so the real crystal may gain nothing by distorting.", "The list is from before parallel spins gained 252 meV per Yb, so its differences hold much of that gain, and aren't couplings of the spins.", "A further run with spin–orbit coupling isn't counted, since we couldn't show that it has the same state of the electrons.", "The bands are those of the cell of 48 atoms that gives the energy. It is made of copies or near copies of a smaller one, of 12 atoms, but a fresh run in that ended 3.5 meV per atom higher, with a gap of 0.78 eV on its own k-mesh. Such a difference can come from another state of the electrons, from a slight distortion that is lost, or from the k-mesh.", "A further start on the same structure and k-points, with the DFT code's light search for a lower state, ended at the same energy. That search tries few states, and is no full test of this one's stability, so there may be a lower one, with other bands."]}}